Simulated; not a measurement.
{"formula": "Hf2TiCu4Si4", "space_group": "Immm", "property": "plasma frequency and Fermi velocity", "method": {"name": "r²SCAN", "program": "The DFT code and BoltzTraP2 26.3.1", "known_error": "In our tests on 28 metals, its plasma frequencies missed the measured ones by 13% in the median and were mostly too high, most of all in the magnets Fe and FeSn, at 1.7 and 2.6 times the measured."}, "notes": ["BoltzTraP2 interpolated the bands from 560 irreducible k-points. The sums over the Fermi surface are at 300 K, without spin–orbit coupling. The plasma frequency is Drude's, unscreened. All electrons are taken to have one mean free path λ, which isn't calculated. Correlations that make electrons heavier are left out."], "values": {"plasma_frequency_eV": 3.47, "rms_fermi_velocity_1e5_m_per_s": 3.86, "resistivity_times_mean_free_path_1e-16_ohm_m2": 17.4, "lowest_plasma_frequency_eV": 3.14, "highest_plasma_frequency_eV": 3.91, "resistivity_times_mean_free_path_along_best_axis_1e-16_ohm_m2": 13.6, "resistivity_times_mean_free_path_along_worst_axis_1e-16_ohm_m2": 20.8}, "structure": {"cell": {"a": 3.892, "b": 6.258, "c": 12.853}, "sites": [["Hf", "4i", 0, 0, 0.3763], ["Ti", "2b", 0, 0.5, 0.5], ["Cu", "8l", 0, 0.1947, 0.1714], ["Si", "4g", 0, 0.3022, 0], ["Si", "4j", 0.5, 0, 0.2118]], "relaxed_in": "r²SCAN", "starting_structure": "a calculated one from the Open Quantum Materials Database"}, "ground_state": {"method": "r²SCAN", "program": "dft", "energy_above_hull_meV_per_atom": 23, "magnetic_order": "none"}, "notes_on_the_results": {"notes": ["The plasma frequency is 3.91 eV along b, 3.33 along a and 3.14 along c, with a root mean square of 3.47. On their own k-mesh, these sums have 0.44 states per eV and atom at the Fermi level.", "The resistivity times λ is 13.6 × 10⁻¹⁶ Ω m² along b, 19.7 along c and 20.8 along a, with a harmonic mean of 17.4."]}, "run_times": {"this_property": ["r²SCAN single point with band energies, 5 runs (11 atoms, 320 k-points): from 9 s (bands at 93 k-points) to 24 s (bands at 560 k-points) on 16 vCPUs (AMD EPYC), summing to 85 s.", "BoltzTraP2, band interpolation and Boltzmann transport, 3 runs (11 atoms, 6 bands): from 5 s (93 irreducible k-points) to 7 s (560 irreducible k-points) on 4 vCPUs (AMD EPYC), summing to 17 s.", "Together these used 24 vCPU-minutes."]}}